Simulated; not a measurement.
{"material": "amorphous C₆₃B₂₃H₁₄ at 1.916 g/cm³", "family": "covalent amorphous films", "design": {"base": "C", "second": "H", "second_percent": 14, "third": "B", "third_percent": 23, "fourth": null, "fourth_percent": 0, "packing": 66}, "nominal_atomic_percent": {"B": 23.0, "C": 63.0, "H": 14.0}, "method": "Learned potentials (NEPs) cooled 6 melts of about 112 atoms (starting temperature 3500 to 4000 K) at 8.3 to 35 K/ps, at the design's density. Of several coolings of each, the amorphous one of lowest energy was annealed by the learned potential PET-MAD. The amorphous ones were 3 from NEP89. r²SCAN+rVV10 then relaxed each glass's atoms at 0 K. Springs hindered gas molecules from forming while it was hot, and where there is Si they also hinder any O from bonding to C or H. The density is an input. So fast a quench leaves far more dangling bonds than a real film has, and the composition may really crystallise or unmix. VASP then calculated the cells in r²SCAN+rVV10 at one k-point, without spin. A cell counts as relaxed if no force is over 0.15 eV/Å. A learned potential proposes how the ions follow a strain or a field, and directions in which it slides are pinned. That can leave one cell's modulus a fifth too high. The moduli are Voigt's averages, an upper bound. Neighbours are counted within 0.4 Å of the sum of their covalent radii but not across four-membered rings, and their means are over the atoms other than hydrogen. The mean bond length averages each kind of bond's median, and leaves out bonds to hydrogen. The formation energy is from the elements' crystals and molecules, whose runs had their own cutoff and k-meshes, with no correction. The electrons' responses are plain r²SCAN's. The spectrum is of independent electrons on a finer mesh, with the empty bands raised by HSE06's shift. The index is at 633 nm, from ε∞ in a finite field, with that spectrum's dispersion. A defect's absorption can pull a cell's index below √ε∞.", "check_against_measurements": {"summary": "Against measurements on deposited films, at their measured densities, this method's mean error, and its root-mean-square error in a change, were: Young's modulus 15% high and 31% (9 cases, and 4 with no value); index 31% high and 76% (10 cases, and 7 with no value); dielectric constant κ 4% low and 23% (13 cases, and 1 with no value). Over amorphous materials of all sorts, they were 1% high and 2% for 50 bond lengths, and 1% high and 13% for 53 coordination numbers. The index did no better than predicting no change. No formation energy or thermal conductivity was compared.", "properties": {"Young's modulus": {"bar": "missed, with an error in a change of 31%, against a bar of 22% and 143% for predicting no change", "least_change_taken_as_resolved": "37%"}, "dielectric constant κ": {"bar": "missed, with an error in a change of 23%, against a bar of 15% and 40% for predicting no change", "least_change_taken_as_resolved": "27%"}, "mean bond length": {"bar": "missed, with an error in a change of 2.7% among films, against a bar of 2% and 22% for predicting no change", "least_change_taken_as_resolved": "4%"}, "mean coordination number": {"bar": "missed, with an error in a change of 13% (15% among films), against a bar of 10% and 69% for predicting no change", "least_change_taken_as_resolved": "17%"}}, "failed": {"refractive index": "an error in a change of 76%, against a bar of 3.5% and 18% for predicting no change"}}, "density_g_per_cm3": {"mean": 1.916, "standard_error": 0.0, "cells": 3}, "youngs_modulus_gpa": {"mean": 180.57, "standard_error": 9.465, "cells": 3}, "mean_coordination": {"mean": 3.399, "standard_error": 0.038, "cells": 3}, "mean_bond_length_angstrom": {"mean": 1.526, "standard_error": 0.007, "cells": 3}, "formation_energy_ev_per_atom": {"mean": 0.354, "standard_error": 0.025, "cells": 3}, "pressure_gpa": {"mean": 0.779, "standard_error": 0.76, "cells": 3}, "reuss_lower_bound_on_youngs_modulus_gpa": 119.908, "neighbours": {"B": {"B": {"number": 0.623, "median_distance_angstrom": 1.84}, "C": {"number": 2.974, "median_distance_angstrom": 1.572}, "H": {"number": 0.039, "median_distance_angstrom": 1.184}}, "C": {"B": {"number": 1.085, "median_distance_angstrom": 1.572}, "C": {"number": 2.019, "median_distance_angstrom": 1.442}, "H": {"number": 0.209, "median_distance_angstrom": 1.095}}, "H": {"B": {"number": 0.064, "median_distance_angstrom": 1.184}, "C": {"number": 0.936, "median_distance_angstrom": 1.095}}}, "notes_on_the_results": {"remarks": ["3 of the 6 melts ended with crystallites or stacked layers, and are left out.", "Cell 1 gave no response to a field. Its gap in r²SCAN is under 0.25 eV, which is too narrow for a finite field.", "Cell 2 gave no response to a field. Its gap in r²SCAN is under 0.25 eV, which is too narrow for a finite field.", "Cell 3 gave no response to a field. Its gap in r²SCAN is under 0.25 eV, which is too narrow for a finite field.", "HSE06's highest filled and lowest empty levels at Γ, which may be a defect's, lie 0.54, 0.23, 0.27 eV apart in the cells. It puts the six levels on each side of the gap 0.47 eV further apart, on average, than r²SCAN does."]}, "run_times": ["melt and quenches on learned NEPs in LAMMPS, and an anneal on PET-MAD-S 1.6, 6 runs (109 to 113 atoms): 3,412 to 7,915 s each on 4 vCPUs (AMD EPYC, Intel Xeon).", "r²SCAN+rVV10 relaxation in VASP, 3 runs (109 to 113 atoms): 388 to 802 s each on 16 vCPUs (AMD EPYC, Intel Xeon).", "a step, with no result, 3 runs: 30 to 59 s each on 16 vCPUs (AMD EPYC, Intel Xeon).", "r²SCAN+rVV10 elastic constants in VASP, 3 runs (109 to 113 atoms): 587 to 652 s each on 16 vCPUs (AMD EPYC, Intel Xeon).", "HSE06 levels in VASP, 3 runs (109 to 113 atoms): 72 to 98 s each on 16 vCPUs (AMD EPYC, Intel Xeon).", "r²SCAN optical spectrum in VASP, 3 runs (109 to 113 atoms): 129 to 225 s each on 16 vCPUs (AMD EPYC, Intel Xeon)."]}